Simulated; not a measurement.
{"formula": "ZnGa2Te3Se", "space_group": "P1", "property": "Seebeck coefficient against doping and temperature", "of": {"carriers": "electrons"}, "method": {"name": "Boltzmann equation at a constant relaxation time, on r²SCAN's bands with spin–orbit coupling and without rVV10", "program": "The DFT code and BoltzTraP2 26.3.1", "known_error": "In our only tests with gaps over 1 eV in r²SCAN, on three oxides and TiCoSb, whose gaps reach 2.2 eV, it fell short of all 14 measured coefficients, typically by a third."}, "notes": ["BoltzTraP2 interpolated the bands from 587 k-points that symmetry leaves distinct, and misses further points near the edges by about 1 meV.", "Each mass is that of one parabolic band with as many electrons and the same conductivity or Seebeck coefficient.", "The values without an axis are for grains of all orientations side by side. In so low a symmetry the axes are the conductivity's principal ones, which are found anew at each doping and temperature.", "While one sign of carrier conducts, the coefficient depends on how the relaxation time changes with energy, and not on its length. The second set of values has scattering in proportion to the density of states, which in doped crystals missed measurements by more, nearly always falling short, and sometimes had the wrong sign.", "Doping only moves the Fermi level in the static crystal's bands, which is crude at 10²¹ per cm³. Phonon drag and polarons are left out, and whether the crystal can be so doped or so heated isn't calculated.", "The remaining notes are on the crystal's structure and ground state.", "The gap in r²SCAN+rVV10 is typically 20 to 30% too narrow, by our tests.", "With spin–orbit coupling a gap in r²SCAN+rVV10 is usually too narrow, so it needn't be nearer the real one than the gap without."], "caution": "Some of these results are doubtful; see the notes after them.", "values": {"net_doping_per_cm3": [1e+18, 1e+19, 1e+20, 1e+21], "seebeck_coefficient_microvolt_per_K": {"300 K": [-312, -135, -67, -37], "600 K": [-427, -242, -134, -71], "900 K": [-530, -341, -196, -100]}, "seebeck_coefficient_with_scattering_by_density_of_states_microvolt_per_K": {"300 K": [-263, -91, 13, 2], "600 K": [-345, -155, -11, 3], "900 K": [-408, -214, -51, 4]}, "seebeck_coefficient_by_axis_microvolt_per_K": {"best conducting": {"300 K": [-315, -138, -65, -37], "600 K": [-428, -242, -130, -72], "900 K": [-528, -338, -192, -103]}, "second": {"300 K": [-311, -134, -64, -36], "600 K": [-422, -237, -128, -69], "900 K": [-522, -332, -188, -99]}, "third": {"300 K": [-308, -132, -81, -37], "600 K": [-433, -251, -155, -71], "900 K": [-553, -364, -220, -98]}}, "conductivity_over_relaxation_time_1e18_per_ohm_m_s": {"300 K": [0.12, 1.2, 9.2, 58], "600 K": [0.11, 1.0, 8.5, 55], "900 K": [0.09, 0.88, 7.6, 50]}, "conductivity_over_relaxation_time_by_axis_1e18_per_ohm_m_s": {"best conducting": {"300 K": [0.16, 1.6, 13, 72], "600 K": [0.14, 1.4, 12, 69], "900 K": [0.12, 1.2, 10, 65]}, "second": {"300 K": [0.14, 1.3, 9.9, 59], "600 K": [0.12, 1.2, 9.1, 56], "900 K": [0.098, 0.96, 8.0, 51]}, "third": {"300 K": [0.063, 0.6, 5.0, 41], "600 K": [0.057, 0.55, 4.9, 39], "900 K": [0.051, 0.5, 4.7, 35]}}, "undoped_seebeck_coefficient_microvolt_per_K": {"600 K": -411, "900 K": -289}, "undoped_seebeck_coefficient_with_scattering_by_density_of_states_microvolt_per_K": {"600 K": -832, "900 K": -573}, "undoped_seebeck_coefficient_by_axis_microvolt_per_K": {"best conducting": {"600 K": -368, "900 K": -279}, "second": {"600 K": -390, "900 K": -252}, "third": {"600 K": -588, "900 K": -392}}, "undoped_conductivity_over_relaxation_time_1e18_per_ohm_m_s": {"600 K": 2.6e-05, "900 K": 0.0027}, "undoped_conductivity_over_relaxation_time_by_axis_1e18_per_ohm_m_s": {"best conducting": {"600 K": 3.6e-05, "900 K": 0.0036}, "second": {"600 K": 3e-05, "900 K": 0.003}, "third": {"600 K": 1.2e-05, "900 K": 0.0014}}, "undoped_carriers_of_each_sign_per_cm3": {"600 K": 170000000000000.0, "900 K": 2e+16}, "fermi_level_above_the_conduction_band_bottom_eV": {"300 K": [-0.03, 0.06, 0.24, 0.5], "600 K": [-0.12, 0.02, 0.21, 0.48], "900 K": [-0.25, -0.06, 0.16, 0.45]}, "conductivity_mass_in_electron_masses": {"300 K": [0.24, 0.24, 0.31, 0.49], "600 K": [0.26, 0.27, 0.33, 0.52], "900 K": [0.31, 0.32, 0.37, 0.56]}, "seebeck_mass_in_electron_masses": {"300 K": [0.24, 0.25, 0.5, 1.2], "600 K": [0.3, 0.32, 0.56, 1.2], "900 K": [0.45, 0.47, 0.67, 1.2]}, "highest_power_factor_over_relaxation_time_1e10_W_per_m_K2_s": {"300 K": 7.9, "600 K": 28, "900 K": 51}, "doping_at_that_power_factor_per_cm3": {"300 K": 8e+20, "600 K": 8e+20, "900 K": 8e+20}, "seebeck_coefficient_at_that_power_factor_microvolt_per_K": {"300 K": -41, "600 K": -79, "900 K": -108}, "with_a_coefficient_of_at_least_100_microvolt_per_K": {"highest_power_factor_over_relaxation_time_1e10_W_per_m_K2_s": {"300 K": 2.1, "600 K": 25}, "doping_at_that_power_factor_per_cm3": {"300 K": 1e+19, "600 K": 4e+20}, "seebeck_coefficient_at_that_power_factor_microvolt_per_K": {"300 K": -124, "600 K": -100}}, "gap_of_these_bands_eV": 1.2}, "structure": {"cell": {"a": 5.868, "b": 5.879, "c": 7.085, "alpha": 114.37, "beta": 113.48, "gamma": 90.86}, "sites": [["Zn", "1a", 0, 0, 0], ["Ga", "1a", 0.5206, 0.5226, 0.0012], ["Ga", "1a", 0.7549, 0.2819, 0.5158], ["Te", "1a", 0.1411, 0.121, 0.735], ["Te", "1a", 0.3788, 0.88, 0.2753], ["Te", "1a", 0.9136, 0.4189, 0.2733], ["Se", "1a", 0.6231, 0.6417, 0.7478]], "relaxed_in": "r²SCAN+rVV10", "starting_structure": "a calculated one from the Open Quantum Materials Database"}, "ground_state": {"method": "r²SCAN+rVV10", "program": "dft", "energy_above_hull_meV_per_atom": 12, "magnetic_order": "none"}, "notes_on_the_results": {"notes": ["The bands have a gap of 1.20 eV, against a gap of 1.41 eV without spin–orbit coupling.", "Within 0.3 eV of their bottom, the conduction bands have minima at the zone-boundary point k = (0.5, 0.5, −0.5) (one valley), at Γ (one valley, 0.20 eV higher) and at the zone-boundary point k = (0, 0, 0.5) (one valley, 0.21 eV higher). Here k is in the reciprocal axes of the conventional cell. Valleys with a barrier of under 15 meV between them count as one.", "The undoped values hang on the gap, and the coefficient above all on the assumption that electrons and holes have the same relaxation time. At 600 and 900 K they hold only for a perfect crystal, since a real one's defects can outnumber so few carriers. At 600 K the coefficient can be tens of μV/K off, since the sums count no state over 18 kT from the Fermi level. At 300 K the gap is too wide for the sums to give them.", "The highest power factor is sought among the dopings of 10¹⁷ to 10²¹ per cm³ that give the coefficient the carriers' own sign, and leave the Fermi level within 0.5 eV of the gap. At 300 and 600 K its coefficient is under 100 μV/K in size, so the carriers' own conduction of heat would leave a poor thermoelectric."]}, "run_times": {"this_property": ["r²SCAN single point (7 atoms, 4×4×4 k-mesh): 17 s on 4 vCPUs (AMD EPYC).", "r²SCAN single point (7 atoms, 240 k-points): 14 s on 16 vCPUs (AMD EPYC).", "r²SCAN single point with band energies (7 atoms, 4×4×4 k-mesh, bands at 196 k-points): 17 s on 16 vCPUs (AMD EPYC).", "r²SCAN single point with band energies (7 atoms, 4×4×4 k-mesh, bands at 29 k-points): 22 s on 4 vCPUs (AMD EPYC).", "r²SCAN+SOC single point with band energies, 3 runs (7 atoms, 4×4×4 k-mesh): from 54 s (bands at 122 k-points) to 1.9 min (bands at 299 k-points) on 16 vCPUs (Intel Xeon), summing to 4.3 min.", "BoltzTraP2, band interpolation and Boltzmann transport (7 atoms, 14 bands, 587 irreducible k-points): 19 s on 4 vCPUs (AMD EPYC).", "BoltzTraP2, band interpolation and search for valleys (7 atoms, 14 bands, 587 irreducible k-points): 14 s on 4 vCPUs (AMD EPYC).", "Together these used 83 vCPU-minutes."]}}